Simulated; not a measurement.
{"formula": "Ba6Ge2ON", "space_group": "Fm-3m", "property": "orbital make-up of the electronic states", "method": {"name": "r²SCAN+rVV10, with Löwdin's projections of the states", "program": "our DFT code", "known_error": "In our tests on 61 crystals, our DFT code and VASP agreed within 0.05 eV on a centre and 1 point on a share nine times in ten, but another choice of orbitals often changes a share by 10 to 60% of itself, and typically moves a centre by 0.1 eV, or by 0.3 for an early metal's d and 0.7 for a metal's p."}, "notes": ["Our DFT code projects the states on free atoms' orbitals, made orthogonal by Löwdin's method, and our own script averages over energy, so counts and shares are approximate.", "A shell's centre is the mean energy of the middle 80% of its filled states, over all its element's atoms, and its marks are the means around their 10% and 90% points. Its count includes its share of the bonds, so a formally empty shell has one too.", "What a shell has below the lowest energy that is counted, as in the 2s bands of N, O and F, is left out, so its count can be short.", "Energies are from the Fermi level, and states are counted down to −12 eV, or −17 for Ba 5p and Ge 4s. A shell may have gaps between its marks, so its centre is a mean and needn't be a level. Weight in a distant band can pull a mark far out, and the centre too.", "Densities of states are of both spins, and are converged to about 5%, except beside narrow peaks and in dips. Those at the Fermi level are averaged over about 0.1 eV, so beside a steep edge they take in its tail.", "The rest of the states lies in shells that aren't named, such as most elements' outer s, or in no orbital, as between the atoms. Most metals' empty p shells aren't projected on, so their neighbours' counts and shares take in part of that weight.", "The empty d shell of Ba is projected on for the shares, and not for the counts.", "The d shell of Ba is wide enough to take in part of the neighbours' states, so its weight at the Fermi level can be too high.", "These states are calculated without spin–orbit coupling, which would split Ba 5p."], "structure": {"cell": {"a": 10.767}, "sites": [["Ba", "24e", 0.2513, 0, 0], ["Ge", "8c", 0.25, 0.25, 0.25], ["O", "4a", 0, 0, 0], ["N", "4b", 0.5, 0.5, 0.5]], "relaxed_in": "r²SCAN+rVV10", "starting_structure": "a calculated one from the Alexandria database"}, "values": {"filled_shells": {"Ba 5p": {"electrons_per_atom": 5.9, "centre_eV": -13.26, "lower_mark_eV": -13.9, "upper_mark_eV": -12.5}, "Ge 4s": {"electrons_per_atom": 1.8, "centre_eV": -6.76, "lower_mark_eV": -6.9, "upper_mark_eV": -6.7}, "Ge 4p": {"electrons_per_atom": 4.0, "centre_eV": -0.48, "lower_mark_eV": -1.1, "upper_mark_eV": -0.1}, "O 2p": {"electrons_per_atom": 5.3, "centre_eV": -3.01, "lower_mark_eV": -3.2, "upper_mark_eV": -2.1}, "N 2p": {"electrons_per_atom": 4.8, "centre_eV": -0.93, "lower_mark_eV": -1.8, "upper_mark_eV": -0.7}}, "states_at_the_fermi_level_per_eV_per_atom": 0.72, "mean_states_per_eV_per_atom_in_ranges_from_the_fermi_level": {"−1.5 to 0 eV": 1.13, "−0.3 to 0 eV": 1.19, "0 to 0.3 eV": 0.31, "0 to 1.5 eV": 0.16}, "shares_at_the_fermi_level_percent": {"Ge 4p": 64, "Ba 5d": 29, "the rest": 6}, "states_at_the_fermi_level_per_eV_per_atom_of_its_element": {"Ba 5d": 0.35, "Ge 4s": 0.008, "Ge 4p": 2.31, "O 2p": 0.006, "N 2p": 0.033}}, "ground_state": {"method": "r²SCAN+rVV10", "program": "our DFT code", "energy_above_hull_meV_per_atom": 50, "magnetic_order": "none"}, "notes_on_the_results": {"notes": ["Within 1.5 eV of the Fermi level the density of states, per eV and atom and averaged over about 0.1 eV, is highest (2.06) at −0.85 eV. It stays above half of that from −1.08 to −0.03 eV. Within 1.5 eV of the Fermi level it is lowest (0.003) at +0.65 eV."]}, "run_times": {"this_property": ["Our DFT code, r²SCAN+rVV10 single point with density of states, 2 runs (10 atoms, 6×6×6 k-mesh, 11×11×11 k-mesh for the density of states): 13 to 17 s each on 16 vCPUs.", "Of these, the runs added for the analysis of the shells (methods run: r²SCAN+rVV10) used 3.5 vCPU-minutes.", "Of these, the runs added for the analysis of the Fermi level (methods run: r²SCAN+rVV10) used 4.5 vCPU-minutes.", "A calculation may also rest on runs that weren't added for it."]}}